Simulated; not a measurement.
{"formula": "Na6MnO4", "space_group": "P6_3mc", "property": "band gap", "method": {"name": "HSE06, without phonons or spin–orbit coupling", "program": "dft", "known_error": "In our tests on 44 magnetic insulators of 3d metals, HSE06 missed the measured gap, mostly an edge of absorption, by 0.7 eV on average, and was usually too wide."}, "notes": ["The least direct gap is taken within one spin.", "The remaining notes are on the crystal's structure and ground state.", "r²SCAN+U can choose the wrong magnetic order, or give one to a crystal that really has none."], "caution": "The crystal's structure or ground state is in some doubt; see the notes after the results.", "values": {"band_gap_eV": 1.91, "gap_type": "indirect, but nearly direct", "valence_top_at": "H", "conduction_bottom_at": "Γ", "least_direct_gap_eV": 1.92, "least_direct_gap_at": "Γ", "sizes_of_the_largest_moments_within_atomic_spheres_μB": {"Mn": 3.93}}, "structure": {"cell": {"a": 7.636, "c": 5.867}, "sites": [["Na", "6c", 0.1401, 0.8599, 0], ["Na", "6c", 0.4616, 0.5384, 0.3316], ["Mn", "2b", "1/3", "2/3", 0.7262], ["O", "2b", "1/3", "2/3", 0.0697], ["O", "6c", 0.1869, 0.8131, 0.6088]], "relaxed_in": "r²SCAN+U (U = 1.7 eV on Mn)", "starting_structure": "a calculated one from the Materials Project"}, "ground_state": {"method": "r²SCAN+U", "program": "dft", "energy_above_hull_meV_per_atom": 14, "band_gap_eV": 1.13, "magnetic_order": "ferromagnetic", "kind_of_order_is_decided_in_this_method": false}, "notes_on_the_results": {"notes": ["Both edges belong to the majority spin.", "The remaining notes are on the crystal's structure and ground state.", "The magnetic order is undecided, since the lowest states are too close to rank with confidence.", "The gap depends on the order: in r²SCAN+U and on the same k-points, another state, with opposed spins and no net moment, has a gap that is 0.14 eV wider."]}, "run_times": {"this_property": ["HSE06 single point with band energies (22 atoms, 36 k-points, bands at 3 k-points, spin-polarised): 99 s on 16 vCPUs (AMD EPYC)."]}}